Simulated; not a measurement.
{"material": "amorphous Zr₇₂Si₂₈ oxide", "family": "optical oxide films and glasses", "design": {"base": "Zr", "second": "Si", "second_percent": 28, "third": null, "third_percent": 0, "fourth": null, "fourth_percent": 0}, "nominal_atomic_percent": {"O": 66.67, "Si": 9.33, "Zr": 24.0}, "method": "One cell of this glass, which learned potentials quenched from the melt and DFT then relaxed. One cell's values scatter about the glass's. Springs kept the hot anions from pairing. So fast a quench leaves more disorder than a real glass has, and the composition may really crystallise or unmix. VASP then calculated the cells in r²SCAN+rVV10 at one k-point, without spin. A learned potential proposes how the ions follow a strain or a field, and directions in which it slides are pinned. That can leave one cell's modulus a fifth too high. The moduli are Voigt's averages, an upper bound. Neighbours are counted within 1.32 times the cation's usual distance to its three nearest anions, and their means are over the cations. The mean bond length averages each kind of bond's median. The formation energy is from the elements' crystals and molecules, with no correction. The electrons' responses are plain r²SCAN's. The spectrum is of independent electrons on a finer mesh, with the empty bands raised by HSE06's shift. Tauc's line is fitted where α is 30,000 to 200,000 per cm, and no gap is given where it ends well below the cells' lowest transitions. The index is at 633 nm, from ε∞ in a finite field, with that spectrum's dispersion.", "check_against_measurements": {"summary": "Against measurements on dense films and bulk glasses of oxides and oxynitrides, this method's mean error, and its root-mean-square error in a change, were: density 1% low and 5% (45 cases); Young's modulus 18% low and 21% (29 cases); index 1% high and 3% (34 cases); dielectric constant κ 3% low and 37% (76 cases); Tauc gap 13% low and 23% (31 cases, and 1 with no value). Over amorphous materials of all sorts, they were 1% high and 2% for 50 bond lengths, and 1% high and 13% for 53 coordination numbers. No formation energy or thermal conductivity was compared.", "properties": {"density": {"bar": "met", "least_change_taken_as_resolved": "12%"}, "Young's modulus": {"bar": "missed, with an error in a change of 21% (23% among films), against a bar of 11% and 64% for predicting no change", "least_change_taken_as_resolved": "26%"}, "refractive index": {"bar": "missed, with an error in a change of 4.1% among films, against a bar of 3.5% and 19% for predicting no change", "least_change_taken_as_resolved": "7%"}, "dielectric constant κ": {"bar": "missed, with an error in a change of 37% (45% among films), against a bar of 15% and 90% for predicting no change", "least_change_taken_as_resolved": "57%"}, "Tauc gap": {"bar": "missed, with an error in a change of 23%, against a bar of 9% and 39% for predicting no change", "least_change_taken_as_resolved": "26%"}, "mean bond length": {"bar": "missed, with an error in a change of 2.7% among films, against a bar of 2% and 22% for predicting no change", "least_change_taken_as_resolved": "4%"}, "mean coordination number": {"bar": "missed, with an error in a change of 13% (15% among films), against a bar of 10% and 69% for predicting no change", "least_change_taken_as_resolved": "17%"}}}, "known_limit": "In the comparison with measurements, five of nine films with much La or Zr had a calculated κ of 1.6 to 1.8 times the measured one, though two of LaLuO₃ had a third too little. So a rise in κ that comes from adding either may not be real.", "atoms_in_the_cell": {"O": 66, "Si": 9, "Zr": 24}, "density_g_per_cm3": 4.808, "youngs_modulus_gpa": 132.722, "mean_coordination": 5.97, "mean_bond_length_angstrom": 2.041, "formation_energy_ev_per_atom": -3.452, "bulk_modulus_gpa": 100.601, "shear_modulus_gpa": 51.84, "failures": [], "structure_from_the_learned_potential": {"cubic_cell_side_angstrom": 10.667, "positions_angstrom": {"O": [[1.552, 8.022, 4.597], [3.252, 0.057, 6.916], [2.186, 2.608, 3.636], [0.778, 0.551, 3.605], [5.901, 6.4, 2.772], [0.99, 6.765, 9.517], [8.368, 5.14, 4.724], [2.631, 8.786, 0.153], [1.005, 10.054, 5.964], [3.652, 8.468, 8.068], [4.388, 3.613, 2.501], [10.036, 3.521, 3.554], [7.558, 3.362, 9.15], [6.395, 1.689, 7.3], [9.018, 0.102, 7.138], [4.051, 7.421, 5.447], [8.755, 5.155, 1.958], [7.562, 10.173, 1.338], [9.151, 7.784, 7.756], [8.01, 5.265, 7.271], [1.349, 8.881, 2.249], [7.379, 0.776, 9.707], [9.578, 8.918, 2.341], [8.697, 2.849, 6.702], [0.663, 3.459, 0.967], [4.464, 1.557, 5.306], [10.536, 5.501, 7.245], [3.125, 4.985, 4.622], [2.174, 4.891, 2.339], [9.53, 8.675, 5.4], [7.691, 7.439, 1.169], [5.952, 7.621, 9.827], [3.56, 7.532, 2.477], [9.891, 1.995, 9.306], [5.216, 2.192, 9.513], [5.665, 9.728, 5.385], [2.559, 5.601, 7.742], [7.275, 8.679, 3.583], [5.429, 6.76, 7.685], [9.06, 1.557, 1.908], [0.587, 0.836, 0.636], [8.378, 0.71, 4.851], [6.257, 2.101, 1.24], [3.812, 5.668, 0.311], [8.575, 5.788, 9.919], [1.134, 7.7, 7.068], [6.694, 8.908, 7.773], [2.589, 2.771, 6.575], [5.087, 3.864, 7.108], [5.075, 9.944, 9.308], [5.177, 9.075, 1.35], [5.825, 5.422, 5.282], [10.413, 6.179, 3.942], [1.101, 9.648, 8.965], [0.11, 1.769, 5.925], [7.425, 7.431, 5.866], [9.624, 9.355, 10.186], [6.914, 2.968, 4.217], [3.706, 0.415, 0.669], [5.578, 0.43, 3.149], [2.964, 3.38, 10.602], [0.746, 6.619, 1.278], [2.672, 1.421, 8.914], [3.351, 10.146, 4.195], [6.406, 5.192, 0.56], [0.637, 4.177, 9.262]], "Si": [[3.066, 3.963, 3.359], [7.907, 5.831, 0.76], [6.732, 2.022, 8.857], [9.234, 1.419, 6.106], [1.142, 6.298, 7.949], [9.384, 4.967, 3.452], [5.258, 8.375, 8.492], [7.982, 8.765, 2.129], [4.823, 0.191, 4.555]], "Zr": [[4.081, 5.491, 6.443], [7.267, 1.583, 2.965], [1.2, 2.295, 9.958], [0.624, 8.406, 0.243], [1.78, 5.126, 0.196], [1.783, 6.758, 3.055], [5.748, 0.194, 0.4], [2.775, 8.836, 6.153], [5.139, 6.999, 1.059], [0.314, 2.185, 2.444], [3.038, 10.156, 9.327], [4.176, 1.97, 7.419], [10.472, 9.312, 7.532], [5.869, 7.273, 4.463], [9.208, 0.545, 0.067], [6.888, 3.846, 5.985], [7.603, 9.497, 5.991], [4.861, 3.651, 0.579], [3.3, 9.577, 2.018], [9.361, 3.976, 8.486], [9.344, 6.577, 5.857], [0.173, 9.388, 3.946], [7.407, 6.874, 8.358], [1.981, 1.316, 5.384]]}}, "structure_relaxed_by_dft": {"cubic_cell_side_angstrom": 10.65, "positions_angstrom": {"O": [[1.544, 8.0, 4.638], [3.255, 0.062, 6.913], [2.184, 2.601, 3.639], [0.775, 0.536, 3.598], [5.938, 6.364, 2.744], [0.958, 6.765, 9.529], [8.343, 5.147, 4.699], [2.639, 8.763, 0.196], [0.984, 10.05, 5.987], [3.632, 8.451, 8.079], [4.396, 3.619, 2.521], [10.02, 3.512, 3.552], [7.559, 3.359, 9.134], [6.388, 1.688, 7.277], [8.997, 0.108, 7.112], [4.033, 7.421, 5.458], [8.754, 5.147, 1.943], [7.561, 10.152, 1.323], [9.107, 7.773, 7.732], [7.989, 5.252, 7.245], [1.386, 8.843, 2.301], [7.37, 0.772, 9.682], [9.605, 8.915, 2.259], [8.675, 2.846, 6.68], [0.661, 3.438, 0.967], [4.468, 1.574, 5.299], [10.506, 5.496, 7.242], [3.071, 5.029, 4.595], [2.164, 4.87, 2.322], [9.509, 8.65, 5.391], [7.693, 7.427, 1.14], [5.933, 7.594, 9.814], [3.616, 7.532, 2.555], [9.889, 1.978, 9.27], [5.214, 2.193, 9.492], [5.66, 9.711, 5.352], [2.543, 5.615, 7.745], [7.3, 8.657, 3.561], [5.406, 6.733, 7.672], [9.035, 1.566, 1.88], [0.589, 0.802, 0.632], [8.361, 0.703, 4.817], [6.243, 2.092, 1.231], [3.796, 5.676, 0.312], [8.573, 5.774, 9.889], [1.095, 7.707, 7.092], [6.667, 8.884, 7.746], [2.581, 2.781, 6.568], [5.081, 3.869, 7.096], [5.076, 9.924, 9.296], [5.184, 9.058, 1.341], [5.785, 5.414, 5.244], [10.406, 6.177, 3.928], [1.127, 9.628, 8.984], [0.098, 1.787, 5.878], [7.388, 7.406, 5.837], [9.61, 9.344, 10.07], [6.919, 2.959, 4.201], [3.704, 0.423, 0.675], [5.538, 0.423, 3.121], [2.967, 3.374, 10.585], [0.778, 6.621, 1.31], [2.674, 1.419, 8.905], [3.329, 10.144, 4.217], [6.4, 5.173, 0.536], [0.643, 4.173, 9.246]], "Si": [[3.056, 3.96, 3.356], [7.9, 5.814, 0.743], [6.73, 2.021, 8.834], [9.212, 1.418, 6.075], [1.118, 6.299, 7.962], [9.373, 4.963, 3.441], [5.241, 8.353, 8.479], [7.993, 8.746, 2.102], [4.809, 0.202, 4.549]], "Zr": [[4.063, 5.489, 6.445], [7.26, 1.572, 2.956], [1.209, 2.292, 9.952], [0.621, 8.41, 0.295], [1.775, 5.126, 0.203], [1.822, 6.731, 3.105], [5.745, 0.191, 0.396], [2.753, 8.826, 6.172], [5.134, 6.985, 1.055], [0.304, 2.166, 2.445], [3.038, 10.145, 9.34], [4.167, 1.974, 7.413], [10.428, 9.306, 7.596], [5.831, 7.263, 4.422], [9.196, 0.536, 0.04], [6.866, 3.856, 5.959], [7.589, 9.468, 5.97], [4.861, 3.633, 0.583], [3.325, 9.569, 2.045], [9.358, 3.958, 8.456], [9.324, 6.574, 5.843], [0.175, 9.358, 3.953], [7.39, 6.847, 8.344], [1.971, 1.312, 5.377]]}}, "run_times": ["melt and quench on the learned potential PET-MAD-S 1.6, 6 runs (99 to 102 atoms): 7,022 to 9,393 s each on 4 vCPUs (AMD EPYC).", "r²SCAN+rVV10 relaxation in VASP, 6 runs (99 to 102 atoms): 268 to 1,523 s each on 16 vCPUs (AMD EPYC, Intel Xeon).", "r²SCAN response to a field in VASP, 4 runs (99 to 102 atoms): 900 to 1,843 s each on 16 vCPUs (AMD EPYC, Intel Xeon).", "r²SCAN+rVV10 force constants in VASP, 4 runs (99 to 102 atoms): 480 to 949 s each on 16 vCPUs (AMD EPYC, Intel Xeon).", "r²SCAN+rVV10 elastic constants in VASP, 5 runs (99 to 102 atoms): 573 to 1,002 s each on 16 vCPUs (AMD EPYC, Intel Xeon).", "HSE06 levels in VASP, 4 runs (99 to 102 atoms): 147 to 242 s each on 16 vCPUs (Intel Xeon).", "r²SCAN optical spectrum in VASP, 4 runs (99 to 102 atoms): 529 to 1,026 s each on 16 vCPUs (AMD EPYC, Intel Xeon).", "r²SCAN+rVV10 elastic constants in VASP, with no result: 1,615 s on 16 vCPUs (AMD EPYC).", "r²SCAN response to a field in VASP (again, by damped steps, as the Born charges had missed their sum rule) (99 atoms): 1,563 s on 16 vCPUs (Intel Xeon)."]}